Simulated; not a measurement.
{"formula": "LaNi2B2C", "space_group": "I4/mmm", "property": "optical response and colour of a metal", "method": {"name": "r²SCAN", "program": "dft", "known_error": "In our tests on 21 metals, its reflectance near 633 nm missed the measured one by 4 percentage points in the median, but by 19 to 28 in copper, TiN and AuAl₂, and in an earlier test by 38 in VN."}, "notes": ["The spectrum is that of independent particles, without local fields or spin–orbit coupling. The free electrons' damping isn't calculated, but taken as 0.1 eV. The transitions between bands are smeared by 0.1 eV, and their lifetimes, which would smooth peaks and dips, are left out.", "A reflectance is a flat surface's at normal incidence, and the colour is that of its mirror reflection in daylight. They and ε are means over polarisations. The film is free-standing and has that mean ε, and the sunlight is AM1.5G. The sphere is far smaller than the wavelength, and a value for a range is a mean over photon energy.", "r²SCAN misplaces the f levels of La, so the transitions from or to them are unreliable.", "The lowest plasmon is taken as the first energy at which ε₁ rises through zero with an ε₂ under 2, or under 5 if that zero is sharp. The strongest peak of energy loss can lie far higher. Over 8 eV ε₁ often grazes zero, so the plasmon can be many eV wide, and another zero could have counted. Its energy hasn't been tested against measurement."], "structure": {"cell": {"a": 3.779, "c": 9.776}, "sites": [["La", "2a", 0, 0, 0], ["Ni", "4d", 0, 0.5, 0.25], ["B", "4e", 0, 0, 0.3475], ["C", "2b", 0, 0, 0.5]], "relaxed_in": "r²SCAN", "starting_structure": "a calculated one from the Materials Project"}, "values": {"unscreened_plasma_energy_of_free_electrons_eV": 4.57, "least_unscreened_plasma_energy_over_polarisations_eV": 3.81, "polarisation_of_plasmon_and_onset": "across c", "lowest_plasmon_eV": 13.89, "interband_onset_eV": null, "reflectance_percent": {"450 nm": 51, "550 nm": 52, "633 nm": 49, "650 nm": 48}, "permittivity_at_633_nm": {"ε1": 7.0, "ε2": 23}, "interband_ε2": {"0.5 eV": 18, "0.75 eV": 8.8, "1 eV": 11, "1.25 eV": 14, "1.5 eV": 17, "2 eV": 23, "3 eV": 9.0, "5 eV": 5.9}, "colour_CIELAB": {"L*": 77, "a*": -3, "b*": 0, "C*": 3}, "sunlight_absorbed_by_an_opaque_piece_percent": 47, "daylight_through_a_10_nm_film_percent": 19, "width_of_hyperbolic_range_eV": 0.23, "absorption_of_a_small_sphere_in_water_um2_per_um3": {"400 to 700 nm": 17, "700 to 1350 nm": 7.9}, "mean_interband_ε2_from_800_to_2500_nm": 12}, "ground_state": {"method": "r²SCAN", "program": "dft", "energy_above_hull_meV_per_atom": 3, "magnetic_order": "none"}, "notes_on_the_results": {"notes": ["The free electrons' plasma energy is 4.57 eV (4.9 across c and 3.8 along c). The plasmon is given for light polarised across c, where the crystal conducts best. That polarisation's ε₁ first rises through zero at 1.39 eV, but with an ε₂ of 11 that is too damped to count as a plasmon. The lowest zero that is sharp, or has little loss, is the plasmon at 13.89 eV.", "Up to 8 eV, the mean ε₂ of the transitions between bands has local peaks of 24 at 2.2 eV and 7.9 at 6.6 eV. For light polarised across c, the ε₂ of the transitions between bands is already over 1 at 0.3 eV, the lowest energy that is looked at, so no onset is given. A clear window, in which it stays under 1 just above the plasmon, is looked for only where the plasmon lies under 5 eV.", "At 633 nm, by axis, ε is 3.7 + 13i across c and 13 + 42i along c. Depending on the polarisation, it reflects 42% across c and 61% along c, a contrast of 19 points.", "Between 0.5 and 5 eV, a small sphere of it in water absorbs with its most prominent peak at 3.80 eV, where its cross-section for each volume is 52 μm² per μm³ and ε is −2.8 + 4.3i for the polarisation that absorbs most. The sphere's plasmon needs ε₁ near −3.5 and a small ε₂.", "From 0.77 eV to 1.00 eV the crystal is hyperbolic: ε₁ is negative for one polarisation and positive for another, and in both larger in size than ε₂. The loss matters least at 0.83 eV, where ε is −23 + 14i across c and 14 + 8.8i along c. Its lower end is set by the positive ε₁, where ε is 8.0 + 8.5i along c. Its upper end is set by the negative ε₁, where ε is −12 + 12i across c."]}, "run_times": {"this_property": ["r²SCAN single point with independent-particle optics (6 atoms, 864 k-points, 46 empty bands): 9.2 min on 4 vCPUs (AMD EPYC)."]}}